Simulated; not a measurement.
{"series": "Films of N-terminated TiN(111) between two crystals of W(110)", "what_changes": "the film's thickness", "about": "These values are gathered from the members' own records, and the series may have further members that aren't given here. A pair of members is compared in the methods that have both. The methods disagree on it if two put it in opposite orders, each by more than any stated margin, and it's otherwise too close to tell if one is within that margin. Signs are counted likewise. A percentage is null where the mean size is within the margin. Agreement between methods doesn't show that they're right.", "quantities": [{"quantity": "the specific resistance at 300 K, in fΩ m²", "methods_and_checks": ["Landauer transmission at zero bias between perfect leads, by plane-wave DFT, with every method on one structure. The value is 1/G − (1/G₁ + 1/G₂)/2, where G₁ and G₂ are the ballistic conductances of the two leads alone. This method missed its lab check. On sharp joins of 27 pairs of elemental metals, the main method differed from the resistances measured in cold, mostly sputtered multilayers by a factor of 1.8 on average, with 16 too high, and several off by over threefold. A magnet counted by a quarter of the sum of its two spins' resistances. Without the 4 pairs that mix most in those samples the mean factor was 1.6. Where two pairs' measurements differ by over 75%, it ordered them rightly 83% of the time. Through a layer of h-BN it was many orders of magnitude under the one measurement, whose transferred sheet may not have been in clean contact. We found no usable measurement for a conducting liner, a residue or a compound's join."], "members": [{"member": "3 atomic planes of N-terminated TiN(111)", "note": "10:9:10 cells of W:TiN:W, with their closest rows of metal atoms 0° apart and strains of up to 1.3%.", "r²SCAN": 2.69, "PBEsol": 2.53, "LAK": 2.78, "PBEsol+SOC": 3.14}, {"member": "7 atomic planes of N-terminated TiN(111)", "note": "10:9:10 cells of W:TiN:W, with their closest rows of metal atoms 0° apart and strains of up to 1.3%.", "r²SCAN": 2.41, "PBEsol": 2.33, "LAK": 2.45, "PBEsol+SOC": 3.01}, {"member": "11 atomic planes of N-terminated TiN(111)", "note": "10:9:10 cells of W:TiN:W, with their closest rows of metal atoms 0° apart and strains of up to 1.3%.", "r²SCAN": 2.28, "PBEsol": 2.21, "LAK": 2.3, "PBEsol+SOC": 2.83}], "agreement": {"margin": 0.02, "all methods": {"on_each_member's_sign": {"agree": 3, "disagree": 0}, "on_each_pair's_order": {"agree": 3, "disagree": 0}}, "PBEsol against r²SCAN": {"on_each_member's_sign": {"agree": 3, "disagree": 0}, "on_each_pair's_order": {"agree": 3, "disagree": 0}, "mean_difference": -0.103, "mean_absolute_difference_as_percent_of_the_mean_size": 4.2, "mean_absolute_difference_in_changes_between_members_as_percent_of_their_mean_size": 22.0}, "LAK against r²SCAN": {"on_each_member's_sign": {"agree": 3, "disagree": 0}, "on_each_pair's_order": {"agree": 3, "disagree": 0}, "mean_difference": 0.05, "mean_absolute_difference_as_percent_of_the_mean_size": 2.0, "mean_absolute_difference_in_changes_between_members_as_percent_of_their_mean_size": 17.1}, "PBEsol+SOC against r²SCAN": {"on_each_member's_sign": {"agree": 3, "disagree": 0}, "on_each_pair's_order": {"agree": 3, "disagree": 0}, "mean_difference": 0.533, "mean_absolute_difference_as_percent_of_the_mean_size": 21.7, "mean_absolute_difference_in_changes_between_members_as_percent_of_their_mean_size": 36.6}}}, {"quantity": "the work of adhesion (the least, where several interfaces were parted), in J/m²", "methods_and_checks": ["Plane-wave DFT, at 0 K, with the other methods as single points. Works of adhesion missed our lab check, on 12 similar pairs, nearly all with Cu. Clean cells at 0 K differed from the measurements, most of which were made hot, by 99% of their size on average (10 too high)."], "members": [{"member": "3 atomic planes of N-terminated TiN(111)", "note": "10:9:10 cells of W:TiN:W, with their closest rows of metal atoms 0° apart and strains of up to 1.3%.", "r²SCAN": 3.97, "PBEsol": 4.9, "RPBE": 3.23}, {"member": "7 atomic planes of N-terminated TiN(111)", "note": "10:9:10 cells of W:TiN:W, with their closest rows of metal atoms 0° apart and strains of up to 1.3%.", "r²SCAN": 4.44, "PBEsol": 5.42, "RPBE": 3.72}, {"member": "11 atomic planes of N-terminated TiN(111)", "note": "10:9:10 cells of W:TiN:W, with their closest rows of metal atoms 0° apart and strains of up to 1.3%.", "r²SCAN": 4.41, "PBEsol": 5.39, "RPBE": 3.7}], "agreement": {"margin": 0.05, "all methods": {"on_each_member's_sign": {"agree": 3, "disagree": 0}, "on_each_pair's_order": {"agree": 2, "disagree": 0, "too_close_to_tell": 1}}, "PBEsol against r²SCAN": {"on_each_member's_sign": {"agree": 3, "disagree": 0}, "on_each_pair's_order": {"agree": 2, "disagree": 0, "too_close_to_tell": 1}, "mean_difference": 0.963, "mean_absolute_difference_as_percent_of_the_mean_size": 22.5, "mean_absolute_difference_in_changes_between_members_as_percent_of_their_mean_size": 10.6}, "RPBE against r²SCAN": {"on_each_member's_sign": {"agree": 3, "disagree": 0}, "on_each_pair's_order": {"agree": 2, "disagree": 0, "too_close_to_tell": 1}, "mean_difference": -0.723, "mean_absolute_difference_as_percent_of_the_mean_size": 16.9, "mean_absolute_difference_in_changes_between_members_as_percent_of_their_mean_size": 6.4}}}]}